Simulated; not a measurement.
{"formula": "La4Ni3Ru", "space_group": "Pmm2", "property": "electric field gradients and quadrupole couplings", "method": {"name": "r²SCAN", "program": "our DFT code", "known_error": "In our tests on 74 crystals, 83 quadrupole couplings of various elements lay typically 10% from the measured ones, and within 25% four times in five, though small ones can be far off."}, "notes": ["The gradients are for atoms at rest. Vzz is the tensor's principal value of largest size. A coupling is the size of eQVzz/h, for the isotope's tabulated quadrupole moment Q (Stone, IAEA, INDC(NDS)-0833, 2021). A site's number counts its element's sites in the structure's order."], "caution": "Some of these results are doubtful; see the notes after them.", "structure": {"cell": {"a": 3.909, "b": 4.164, "c": 11.219}, "sites": [["La", "1a", 0, 0, 0], ["La", "1b", 0, 0.5, 0.2655], ["La", "1c", 0.5, 0, 0.5016], ["La", "1d", 0.5, 0.5, 0.7769], ["Ni", "1a", 0, 0, 0.7016], ["Ni", "1b", 0, 0.5, 0.5685], ["Ni", "1c", 0.5, 0, 0.2165], ["Ru", "1d", 0.5, 0.5, 0.0531]], "relaxed_in": "r²SCAN", "starting_structure": "a calculated one from the Alexandria database"}, "values": {"sites": {"La1": {"Vzz_1e21_V_per_m2": 4.55, "asymmetry": 0.3, "Vzz_axis": "along b", "isotope": "139La", "quadrupole_coupling_size_MHz": 22.7, "highest_NQR_line_MHz": 4.82}, "La2": {"Vzz_1e21_V_per_m2": -1.31, "asymmetry": 0.07, "Vzz_axis": "along a", "isotope": "139La", "quadrupole_coupling_size_MHz": 6.52, "highest_NQR_line_MHz": 1.4}, "La3": {"Vzz_1e21_V_per_m2": 1.22, "asymmetry": 0.61, "Vzz_axis": "along b", "isotope": "139La", "quadrupole_coupling_size_MHz": 6.1, "highest_NQR_line_MHz": 1.26}, "La4": {"Vzz_1e21_V_per_m2": -1.73, "asymmetry": 0.16, "Vzz_axis": "along a", "isotope": "139La", "quadrupole_coupling_size_MHz": 8.6, "highest_NQR_line_MHz": 1.84}, "Ni1": {"Vzz_1e21_V_per_m2": 4.33, "asymmetry": 0.02, "isotope": "61Ni", "quadrupole_coupling_size_MHz": 17.0, "highest_NQR_line_MHz": 8.48}, "Ni2": {"Vzz_1e21_V_per_m2": 4.11, "asymmetry": 0.3, "isotope": "61Ni", "quadrupole_coupling_size_MHz": 16.1, "highest_NQR_line_MHz": 8.16}, "Ni3": {"Vzz_1e21_V_per_m2": 4.73, "asymmetry": 0.53, "isotope": "61Ni", "quadrupole_coupling_size_MHz": 18.5, "highest_NQR_line_MHz": 9.68}, "Ru": {"Vzz_1e21_V_per_m2": 2.64, "asymmetry": 0.41, "isotope": "101Ru", "quadrupole_coupling_size_MHz": 29.3, "highest_NQR_line_MHz": 8.53}}}, "ground_state": {"method": "r²SCAN", "program": "our DFT code", "energy_above_hull_meV_per_atom": 41, "magnetic_order": "none"}, "notes_on_the_results": {"notes": ["The gradient at Ni1, Ni2 and Ni3 is less sure than the known error says. In our repeats of gradients over 0.3 × 10²¹ V/m² that passed our other checks, our DFT code's and VASP's sizes differed by over a quarter at 17 of 48 sites of Ni and 12 of 44 of Ir, against 4% of all others.", "At Ni1, Ni2, Ni3 and Ru, a coarser mesh of k-points may change the gradient by up to a quarter, or by 0.04 × 10²¹ V/m² where it is small."]}, "run_times": {"this_property": ["Our DFT code, r²SCAN single point with electric field gradients, 2 runs (8 atoms): 38 s (968 k-points) and 96 s (2,100 k-points) on 16 vCPUs (AMD EPYC)."]}}